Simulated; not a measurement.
{"formula": "HfSnO4", "space_group": "I-4m2", "property": "effective masses", "method": {"name": "r²SCAN without spin–orbit coupling or phonons, as the bare bands' conductivity masses, averaged over each edge's carriers at 300 K", "program": "The DFT code and BoltzTraP2 26.3.1", "known_error": "We have no test on bands as narrow as its holes', whose masses depend strongly on the functional, and whose real carriers often hop as small polarons, while in our tests the electrons' masses of 12 semiconductors were 8% off HSE06's."}, "notes": ["A carrier's mass is the harmonic mean over directions.", "The distance to the next band is the least at one k-point, among the states within 0.1 eV of the edge.", "Coordinates of k are in the reciprocal axes of the conventional cell.", "The remaining notes are on the crystal's structure and ground state.", "The gap in r²SCAN is typically 20 to 30% too narrow, by our tests."], "values": {"electron_mass_mₑ": 0.45, "electron_masses_by_direction_mₑ": {"in the ab plane": 0.43, "along c": 0.5}, "electron_density_of_states_mass_mₑ": 0.44, "effective_density_of_conduction_states_at_300_K_per_cm3": 7.4e+18, "conduction_bottom_at": "Γ", "distance_to_the_next_conduction_band_eV": 1.7, "hole_mass_mₑ": 3.7, "hole_masses_by_direction_mₑ": {"in the ab plane": 3.5, "along c": 4.1}, "hole_density_of_states_mass_mₑ": 4.5, "effective_density_of_valence_states_at_300_K_per_cm3": 2.4e+20, "valence_top_at": "zone-boundary point k = (0.5, 0.5, 0.5)", "distance_to_the_next_valence_band_eV": 0.09}, "structure": {"cell": {"a": 3.962, "c": 10.615}, "sites": [["Hf", "2a", 0, 0, 0], ["Sn", "2c", 0, 0.5, 0.25], ["O", "4e", 0, 0, 0.202], ["O", "4f", 0, 0.5, 0.0521]], "relaxed_in": "r²SCAN", "starting_structure": "a calculated one from the Alexandria database"}, "ground_state": {"method": "r²SCAN", "program": "dft", "energy_above_hull_meV_per_atom": 75, "magnetic_order": "none"}, "notes_on_the_results": {"notes": ["The remaining notes are on the crystal's structure and ground state.", "Another structure of this formula, one from Alexandria in space group I4_1md, lies 26 meV per atom below the crystal."]}, "run_times": {"this_property": ["r²SCAN single point with band energies, 5 runs (6 atoms, 128 k-points): from 8 s (bands at 44 k-points) to 16 s (bands at 320 k-points) on 4 vCPUs (AMD EPYC), summing to 60 s.", "BoltzTraP2, band interpolation and Boltzmann transport (6 atoms, 4 bands, 384 irreducible k-points): 8 s on 4 vCPUs (Intel Xeon).", "Together these used 4.5 vCPU-minutes."]}}